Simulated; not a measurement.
{"formula": "Sr3IO7", "space_group": "Cm", "property": "band gap", "method": {"name": "HSE06, without phonons or spin–orbit coupling, but for the values that name the coupling", "program": "dft", "known_error": "We have no test on such magnets, and in our tests on 44 magnetic insulators of 3d metals HSE06 missed the measured gap by 0.7 eV on average."}, "notes": ["Whether the gap is direct is judged in the zone of the magnetic cell, which is twice as large as the crystal's primitive cell and folds its bands.", "That is with the moments along c, and is only an estimate, since a magnet's band edges may be other states in the two methods.", "The remaining notes are on the crystal's structure and ground state.", "r²SCAN can choose the wrong magnetic order, or give one to a crystal that really has none."], "structure": {"cell": {"a": 8.128, "b": 7.952, "c": 6.237, "beta": 122.29}, "sites": [["Sr", "2a", 0, 0, 0], ["Sr", "4b", 0.0024, 0.28, 0.5056], ["I", "2a", 0.4965, 0, 0.0001], ["O", "2a", 0.3445, 0, 0.1488], ["O", "2a", 0.6559, 0, 0.8605], ["O", "2a", 0.9765, 0, 0.6004], ["O", "4b", 0.1462, 0.3244, 0.2288], ["O", "4b", 0.3455, 0.17, 0.7652]], "relaxed_in": "r²SCAN", "starting_structure": "a calculated one from the Alexandria database"}, "values": {"band_gap_eV": 2.9, "gap_type": "indirect", "least_direct_gap_eV": 2.93, "band_gap_with_spin_orbit_eV": 2.9, "sizes_of_the_largest_moments_within_atomic_spheres_μB": {"O": 0.85}}, "ground_state": {"method": "r²SCAN", "program": "dft", "energy_above_hull_meV_per_atom": 160, "band_gap_eV": 1.43, "band_gap_with_spin_orbit_eV": 1.43, "magnetic_order": "antiferromagnetic"}, "notes_on_the_results": {"notes": ["Spin–orbit coupling doesn't change the gap in r²SCAN on this structure, and so is taken not to change HSE06's."]}, "run_times": {"this_property": ["HSE06 single point with band energies (22 atoms, 30 k-points, bands at 5 k-points, spin-polarised): 95 s on 16 vCPUs (AMD EPYC)."]}}